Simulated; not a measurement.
{"formula": "InSiS3", "space_group": "C2/m", "property": "point defect", "of": {"defect": "P on S's site", "site": ["S", "4i", 0.3091, 0, 0.1141]}, "method": {"name": "r²SCAN+rVV10 supercell at one k-point, searched from several starting structures in PBEsol, corrected for its size, and set against HSE06's band edges", "program": "VASP 6.6.1, with our DFT code for the band edges and the permittivity, and pydefect 0.10.1 for the correction", "known_error": "Twenty-four acceptors' levels were 0.26 eV from measured ones on average, and mostly too deep, and localised holes were up to 0.8 eV too deep; formation energies were 0.5 eV off for Schottky and Frenkel pairs, nearly all in halides, and a like calculation of neutral oxygen vacancies was 0.8 eV off."}, "notes": ["Charges from +3 to −1 were calculated, in a supercell of 50 atoms whose images lie 10.3 Å apart. There, at one mean-value k-point, away from Γ, VASP relaxed 17 defect structures with PBEsol, and then, with r²SCAN+rVV10, the best at each charge that the defect held. A relaxation stops, often at its first step in the second functional, once it is predicted to gain under 4 meV more in the first or 8 meV in the second, and that gain is counted. One that runs out of steps may have up to 50 meV left. The size correction (after Kumagai and Oba) uses a static permittivity of 7.3 to 14.6 by axis. Of three sites it is on the one that is lowest at a charge of −1, by 0.05 and 0.27 eV in PBEsol. Its other charges were started only there, and on another site its levels may differ.", "The remaining notes are on the crystal's structure and ground state.", "The gap in r²SCAN+rVV10 is typically 20 to 30% too narrow, by our tests."], "caution": "Some of these results are doubtful; see the notes after them.", "structure": {"cell": {"a": 11.987, "b": 3.532, "c": 10.344, "beta": 91.49}, "sites": [["In", "4i", 0.0937, 0, 0.082], ["Si", "4i", 0.3942, 0, 0.2956], ["S", "4i", 0.1464, 0, 0.5897], ["S", "4i", 0.3091, 0, 0.1141], ["S", "4i", 0.4303, 0, 0.7359]], "relaxed_in": "r²SCAN+rVV10", "starting_structure": "a calculated one from the Alexandria database"}, "values": {"host_band_gap_eV": 2.29, "stable_charges": [3, 1, 0, -1], "transition_levels": [{"charges": "+3/+1", "above_valence_band_eV": 0.15, "below_conduction_band_eV": 2.14}, {"charges": "+1/0", "above_valence_band_eV": 0.83, "below_conduction_band_eV": 1.46}, {"charges": "0/-1", "above_valence_band_eV": 0.95, "below_conduction_band_eV": 1.33, "kind": "hole localised at the defect"}], "formation_energy_with_fermi_level_at_valence_band_top_eV": {"+3": -0.06, "+2": 0.44, "+1": 0.24, "0": 1.07, "-1": 2.02}, "formation_energy_with_fermi_level_in_mid_gap_eV": 0.88, "growth_for_these_energies": {"favours_the_defect": "most", "chemical_potentials_from_elements_at_0_K_eV": {"P": -0.33, "S": -1.04}, "in_equilibrium_with": ["the phases into which the crystal would decompose, in its place", "solid InS from the Materials Project", "solid InP from the Materials Project"]}, "unpaired_electrons": {"+3": 0, "+1": 0, "0": 1, "-1": 0}}, "ground_state": {"method": "r²SCAN+rVV10", "program": "our DFT code", "energy_above_hull_meV_per_atom": 61, "magnetic_order": "none"}, "notes_on_the_results": {"notes": ["Aligned by the mean electrostatic potential, HSE06's valence-band top lies 0.25 eV below r²SCAN+rVV10's, and its conduction-band bottom 0.20 eV above r²SCAN+rVV10's, whose gap is 1.84 eV with the supercell's settings. Unless it is said below, a deep level stays put while those edges move, so its depth changes by that edge's shift.", "The level (+3/+1) takes more than one electron at once (negative U), and there the charge +2 lies 0.35 eV higher. At the level (0/−1) the hole is localised on a single P (one with 3 In and 1 Si neighbours). Its energy is taken from the orbital that it empties, in the distorted cell with that orbital filled, since r²SCAN would spread it out, and moves with the valence-band top from r²SCAN to HSE06. In our tests holes that spread this far over their neighbours came out 0.2 to 0.3 eV too deep in a cell of the usual size.", "At a charge of −1, it has 1 Si at 2.19 Å and 3 In at 2.54 to 2.66 Å, where S had 1 Si at 2.11 Å and 1 In at 2.59 Å. At a charge of +1, it has 1 S at 2.21 Å, 1 Si at 2.27 Å and 1 In at 2.61 Å, where S had 1 Si at 2.11 Å and 1 In at 2.59 Å, and lies 0.6 Å off the site, and one S atom has moved 0.8 Å towards the defect's site. At a charge of +3, it has 1 S at 2.19 Å and 1 Si at 2.34 Å, where S had 1 Si at 2.11 Å, and lies 1.0 Å off the site, and one In atom has moved 0.9 Å off its site. At a charge of 0 the defect has the localised hole. 41% of its orbital is on one P, with 16% in all on two S nearby. The P's bond to Si, of 2.19 Å, lengthens by 0.03 Å, and its 3 bonds to In, of 2.54 to 2.66 Å, lengthen by between 0.04 and 0.21 Å.", "These energies put the crystal 60 meV per atom above its competing phases of other formulas, so it is taken as level with them, which narrows the chemical potentials' range or fixes them.", "The following capture's numbers are only for information, and aren't settled, since the carrier is loosely trapped, and in GaN such a one's emission came out 0.8 eV too low. At a charge of 0 the defect can capture an electron from the conduction-band bottom, which frees 1.34 eV. The atoms then move, by 3.8 amu^½ Å in mass-weighted distance, and give 0.45 eV to phonons, so the emission peaks at 0.89 eV. Of that relaxation, 0.15 eV is the correction for the cell's size, mostly for the ions' polarisation beyond it. The motion and its forces are only those within the cell. By the forces that set off that motion, the phonons' mean energy is 28 meV, and so the Huang–Rhys factor is 16. That makes the band 0.26 eV wide at half its height in the cold, and 0.38 eV at 300 K. The two states' parabolas cross 0.44 eV up, which is the classical barrier to capture without light. Any error in HSE06's gap passes into these energies.", "That near the valence-band top, and at so high a charge, (+3/+1) may not lie in the gap at all, given the error of the correction for the cell's size.", "By this method a hole also traps itself in the perfect crystal, by perhaps 0.27 eV, so no more than the rest of its depth binds it to the defect.", "With the Fermi level less than 0.02 eV above the valence-band top, or less than 0.27 eV below the conduction-band bottom, its energy is below zero, so it would form until it had pushed the Fermi level back. No growth is in equilibrium with so unstable a crystal. Its own atoms' chemical potentials are on average 0.06 eV higher than those that are used, and one element's may be many times that, which would shift the formation energies, but not the levels.", "The level (+3/+1) lies inside r²SCAN's own valence band, and would leave the gap if it moved with that edge to HSE06's. By this method, the last hole at a charge of +3 is bound hardly more deeply, if at all, than one that traps itself in the perfect crystal, which gains perhaps 0.27 eV with its self-interaction avoided. So it may belong or pass to the host, and that charge may not be stable. The charge 0 is stable by only 0.06 eV, which is within this method's error, so it may not be stable at all. Only the nearest neighbours are listed, so longer bonds may be left out.", "The remaining notes are on the crystal's structure and ground state.", "The crystal lies 61 meV per atom above another structure of this formula, one built by analogy with a form of InSiTe₃, in space group P-31m."]}, "run_times": {"this_property": ["Our DFT code, r²SCAN single point, 2 runs (10 atoms): 8 s (60 k-points) and 14 s (192 k-points) on 4 vCPUs (AMD EPYC).", "Our DFT code, r²SCAN single point with band energies (10 atoms, 60 k-points, bands at 105 k-points): 8 s on 16 vCPUs (AMD EPYC).", "Our DFT code, r²SCAN single point with band energies, 2 runs (10 atoms, 60 k-points): 9 s (bands at 44 k-points) and 11 s (bands at 33 k-points) on 4 vCPUs (AMD EPYC).", "Our DFT code, HSE06 single point with band energies (10 atoms, 60 k-points, bands at 6 k-points): 86 s on 16 vCPUs (AMD EPYC).", "Our DFT code, r²SCAN single point with band energies (10 atoms, 96 k-points, bands at 4 k-points): 14 s on 4 vCPUs (Intel Xeon).", "Our DFT code, r²SCAN DFPT Γ-point phonons, permittivity and Born charges with their ground state (10 atoms, 80 k-points, further k-points of its own for the field's response): 22 s on 16 vCPUs (AMD EPYC).", "pydefect, finite-size charge corrections, 42 runs: 2 to 5 s each on 4 vCPUs, summing to 1.7 min.", "Its runs, timed or not, include those on the perfect crystal, and any on an element, but not those behind its hull of competing phases."]}}